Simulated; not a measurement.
{"formula": "C14H10CdN6Zn", "space_group": "Cccm", "property": "spin–orbit splittings at the band edges", "method": {"name": "r²SCAN with spin–orbit coupling", "program": "dft", "known_error": "In our tests on 11 semiconductors with no atom heavier than tellurium, r²SCAN's split-off energies were typically 5% under the measured ones (in Carrier and Wei, arXiv:cond-mat/0403409), while its gaps are usually too narrow, and its spin splittings have had only one test against measurement (Sakano et al., arXiv:1205.3005)."}, "notes": ["The bands, and so the gap, were made self-consistent with spin–orbit coupling, with no atom moved.", "The crystal has an inversion, which with time reversal keeps every level twofold, so no band's spins are split.", "Coordinates of k are in the reciprocal axes of the conventional cell.", "The remaining notes are on the crystal's structure and ground state.", "The gap in r²SCAN+rVV10 is typically 20 to 30% too narrow, by our tests."], "caution": "The crystal's structure or ground state is in some doubt; see the notes after the results.", "values": {"r²SCAN_gap_without_the_coupling_eV": 4.3, "r²SCAN_gap_with_the_coupling_eV": 4.3, "valence_top_at": "zone-boundary point k = (0, 1, 0)", "conduction_bottom_at": "Γ", "valence_spin_splitting_meV": 0, "valence_spin_splitting_coefficient_α_eV_Å": 0, "conduction_spin_splitting_meV": 0, "conduction_spin_splitting_coefficient_α_eV_Å": 0}, "structure": {"cell": {"a": 9.053, "b": 13.621, "c": 14.221}, "sites": [["Cd", "4e", 0.25, 0.25, 0], ["Zn", "4a", 0, 0, 0.25], ["C", "8l", 0.2698, 0.6051, 0], ["C", "16m", 0.056, 0.3365, 0.4191], ["C", "16m", 0.1195, 0.0871, 0.1678], ["C", "16m", 0.1975, 0.3752, 0.416], ["N", "8l", 0.0135, 0.3173, 0], ["N", "16m", 0.1805, 0.1405, 0.1178], ["H", "8l", 0.1192, 0.9248, 0], ["H", "16m", 0.0049, 0.3195, 0.1446], ["H", "16m", 0.2494, 0.3889, 0.3487]], "relaxed_in": "r²SCAN+rVV10", "starting_structure": "a measured one from the Crystallography Open Database"}, "ground_state": {"method": "r²SCAN+rVV10", "program": "dft", "energy_above_hull_meV_per_atom": 254, "magnetic_order": "none"}, "notes_on_the_results": {"notes": ["Without the coupling, neither edge is a threefold level that lies clear of the other bands, so no split-off energy is given.", "The remaining notes are on the crystal's structure and ground state.", "Its volume ends 5% smaller than in the measured structure from which it began."]}, "run_times": {"this_property": ["r²SCAN single point, 2 runs (64 atoms): 11 s (16 k-points) and 17 s (48 k-points) on 16 vCPUs (AMD EPYC).", "r²SCAN single point with band energies, 2 runs (64 atoms, 16 k-points): 33 s (bands at 42 k-points) and 36 s (bands at 52 k-points) on 16 vCPUs (AMD EPYC).", "r²SCAN+SOC single point with band energies (64 atoms, 16 k-points, with a search for the band edges over many further k-points): 35 s on 16 vCPUs (AMD EPYC).", "Together these used 35 vCPU-minutes."]}}